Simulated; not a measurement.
{"formula": "Sc2TiPt9", "space_group": "P4/mmm", "property": "Bader charges", "method": {"name": "r²SCAN, with Bader's analysis of the density", "program": "our DFT code", "known_error": "In our tests on over 100 crystals, our DFT code's and VASP's mean charges of an element differed by 0.01 e in the median, and by about 0.3 e at most, in perchlorates, where our DFT code's match a calculation with all the electrons."}, "notes": ["Sites are numbered by element in the order of the structure's list, and are given only where an element's atoms differ by 0.05 e or more.", "A Bader charge is not an oxidation state: in a salt it's usually smaller, and in an alloy it also counts how the atoms share the space.", "Our own script averages the atoms' charges, and gives any maximum of the density on a bond between two like atoms of a non-metal or metalloid to those atoms.", "Electrons between the atoms, as in an electride, count as an atom's unless the density has a maximum there.", "The values leave out spin–orbit coupling."], "values": {"mean_charges_e": {"Sc": 1.72, "Ti": 1.7, "Pt": -0.57}, "charges_of_unlike_sites_e": {"Pt1": -0.51, "Pt2": -0.58, "Pt3": -0.6, "Pt4": -0.57}, "mean_basin_volumes_Å3": {"Sc": 9.1, "Ti": 8.8, "Pt": 17.7}}, "structure": {"cell": {"a": 3.958, "c": 11.877}, "sites": [["Sc", "2g", 0, 0, 0.3337], ["Ti", "1a", 0, 0, 0], ["Pt", "1c", 0.5, 0.5, 0], ["Pt", "2e", 0, 0.5, 0.5], ["Pt", "2h", 0.5, 0.5, 0.3305], ["Pt", "4i", 0, 0.5, 0.1606]], "relaxed_in": "r²SCAN", "starting_structure": "a calculated one from the Alexandria database"}, "ground_state": {"method": "r²SCAN", "program": "our DFT code", "energy_above_hull_meV_per_atom": 0, "magnetic_order": "none"}, "run_times": {"this_property": ["Our DFT code, r²SCAN single point with Bader charges (12 atoms, 486 k-points): 33 s on 4 vCPUs (Intel Xeon)."]}}